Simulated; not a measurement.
{"formula": "Nb3BAs", "space_group": "Cmcm", "property": "plasma frequency and Fermi velocity", "method": {"name": "r²SCAN", "program": "The DFT code and BoltzTraP2 26.3.1", "known_error": "In our tests on 28 metals, its plasma frequencies missed the measured ones by 13% in the median and were mostly too high, most of all in the magnets Fe and FeSn, at 1.7 and 2.6 times the measured."}, "notes": ["BoltzTraP2 interpolated the bands from 1572 irreducible k-points. The sums over the Fermi surface are at 300 K, without spin–orbit coupling. The plasma frequency is Drude's, unscreened. All electrons are taken to have one mean free path λ, which isn't calculated. Correlations that make electrons heavier are left out."], "values": {"plasma_frequency_eV": 3.75, "rms_fermi_velocity_1e5_m_per_s": 4.18, "resistivity_times_mean_free_path_1e-16_ohm_m2": 15.6, "lowest_plasma_frequency_eV": 3.5, "highest_plasma_frequency_eV": 4.16, "resistivity_times_mean_free_path_along_best_axis_1e-16_ohm_m2": 14.0, "resistivity_times_mean_free_path_along_worst_axis_1e-16_ohm_m2": 16.6}, "structure": {"cell": {"a": 3.416, "b": 10.529, "c": 8.461}, "sites": [["Nb", "4c", 0, 0.057, 0.25], ["Nb", "8f", 0, 0.3637, 0.0576], ["B", "4a", 0, 0, 0], ["As", "4c", 0, 0.7442, 0.25]], "relaxed_in": "r²SCAN", "starting_structure": "a calculated one from the Open Quantum Materials Database"}, "ground_state": {"method": "r²SCAN", "program": "dft", "energy_above_hull_meV_per_atom": 103, "magnetic_order": "none"}, "notes_on_the_results": {"notes": ["The plasma frequency is 4.16 eV along c, 3.54 along b and 3.50 along a, with a root mean square of 3.75. On their own k-mesh, these sums have 0.47 states per eV and atom at the Fermi level.", "The resistivity times λ is 14.0 × 10⁻¹⁶ Ω m² along c, 16.5 along b and 16.6 along a, with a harmonic mean of 15.6."]}, "run_times": {"this_property": ["r²SCAN single point with band energies, 7 runs (10 atoms, 288 k-points): from 9 s (bands at 258 k-points) to 34 s (bands at 1,572 k-points) on 16 vCPUs, summing to 2.4 min.", "BoltzTraP2, band interpolation and Boltzmann transport, 4 runs (10 atoms): from 4 s (7 bands, 114 irreducible k-points) to 12 s (8 bands, 1,572 irreducible k-points) on 4 vCPUs (AMD EPYC), summing to 25 s.", "Together these used 40 vCPU-minutes."]}}